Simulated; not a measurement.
{"formula": "Ti6WAl3", "space_group": "P2_1/m", "property": "Bader charges", "method": {"name": "r²SCAN, with Bader's analysis of the density", "program": "our DFT code", "known_error": "In our tests on over 100 crystals, our DFT code's and VASP's mean charges of an element differed by 0.01 e in the median, and by about 0.3 e at most, in perchlorates, where our DFT code's match a calculation with all the electrons."}, "notes": ["Sites are numbered by element in the order of the structure's list, and are given only where an element's atoms differ by 0.05 e or more.", "A Bader charge is not an oxidation state: in a salt it's usually smaller, and in an alloy it also counts how the atoms share the space.", "Our own script averages the atoms' charges, and gives any maximum of the density on a bond between two like atoms of a non-metal or metalloid to those atoms.", "Electrons between the atoms, as in an electride, count as an atom's unless the density has a maximum there.", "The values leave out spin–orbit coupling.", "The remaining notes are on the crystal's structure and ground state.", "r²SCAN can give a metal moments that are too large, or that the real one lacks, and can choose the wrong order."], "caution": "The crystal's structure or ground state is in some doubt; see the notes after the results.", "values": {"mean_charges_e": {"Ti": 0.84, "W": -2.06, "Al": -0.99}, "charges_of_unlike_sites_e": {"Ti1": 0.74, "Ti2": 1.03, "Ti3": 0.66, "Ti4": 0.79, "Ti5": 1.02, "Ti6": 0.8, "Al1": -0.86, "Al2": -1.24, "Al3": -0.88}, "mean_basin_volumes_Å3": {"Ti": 12.7, "W": 26.0, "Al": 20.6}}, "structure": {"cell": {"a": 7.69, "b": 4.601, "c": 9.794, "beta": 108.83}, "sites": [["Ti", "2e", 0.0425, 0.25, 0.4116], ["Ti", "2e", 0.261, 0.25, 0.0103], ["Ti", "2e", 0.3477, 0.25, 0.3132], ["Ti", "2e", 0.429, 0.25, 0.6138], ["Ti", "2e", 0.6418, 0.25, 0.2012], ["Ti", "2e", 0.8432, 0.25, 0.8158], ["W", "2e", 0.5481, 0.25, 0.8997], ["Al", "2e", 0.1433, 0.25, 0.7173], ["Al", "2e", 0.7346, 0.25, 0.5191], ["Al", "2e", 0.9477, 0.25, 0.1115]], "relaxed_in": "r²SCAN", "starting_structure": "a calculated one from the Alexandria database"}, "ground_state": {"method": "r²SCAN", "program": "our DFT code", "energy_above_hull_meV_per_atom": 28, "magnetic_order": "antiferromagnetic"}, "notes_on_the_results": {"notes": ["The remaining notes are on the crystal's structure and ground state.", "Against the structure on which the magnetic orders were first compared, the lowest one's relaxation strains the crystal by up to 1.3% and shifts atoms by up to 0.12 Å."]}, "run_times": {"this_property": ["Our DFT code, r²SCAN single point with Bader charges (40 atoms, 140 k-points, spin-polarised): 11 min on 16 vCPUs (Intel Xeon)."]}}